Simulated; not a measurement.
{"formula": "BaAl2O4", "space_group": "Pnma", "property": "electric field gradients and quadrupole couplings", "method": {"name": "r²SCAN", "program": "dft", "known_error": "In our tests on 74 crystals, 83 quadrupole couplings of various elements lay typically 10% from the measured ones, and within 25% four times in five, though small ones can be far off."}, "notes": ["The gradients are for atoms at rest. Vzz is the tensor's principal value of largest size. A coupling is the size of eQVzz/h, for the isotope's tabulated quadrupole moment Q (Stone, IAEA, INDC(NDS)-0833, 2021). A site's number counts its element's sites in the structure's order.", "The remaining notes are on the crystal's structure and ground state.", "The gap in r²SCAN is typically 20 to 30% too narrow, by our tests."], "caution": "Some of these results are doubtful; see the notes after them.", "values": {"sites": {"Ba": {"Vzz_1e21_V_per_m2": 30.1, "asymmetry": 0.89, "isotope": "137Ba", "quadrupole_coupling_size_MHz": 172, "highest_NQR_line_MHz": 96.5}, "Al1": {"Vzz_1e21_V_per_m2": 3.25, "asymmetry": 0.11, "Vzz_axis": "at 52° to its shortest bond (to O)", "isotope": "27Al", "quadrupole_coupling_size_MHz": 11.5, "highest_NQR_line_MHz": 3.45}, "Al2": {"Vzz_1e21_V_per_m2": -1.36, "asymmetry": 0.98, "isotope": "27Al", "quadrupole_coupling_size_MHz": 4.84, "highest_NQR_line_MHz": 1.28}, "O1": {"Vzz_1e21_V_per_m2": -2.7, "asymmetry": 0.61, "isotope": "17O", "quadrupole_coupling_size_MHz": 1.67, "highest_NQR_line_MHz": 0.471}, "O2": {"Vzz_1e21_V_per_m2": 3.01, "asymmetry": 0.32, "isotope": "17O", "quadrupole_coupling_size_MHz": 1.86, "highest_NQR_line_MHz": 0.548}, "O3": {"Vzz_1e21_V_per_m2": -1.52, "asymmetry": 0.06, "isotope": "17O", "quadrupole_coupling_size_MHz": 0.938, "highest_NQR_line_MHz": 0.281}, "O4": {"Vzz_1e21_V_per_m2": -3.38, "asymmetry": 0.96, "isotope": "17O", "quadrupole_coupling_size_MHz": 2.09, "highest_NQR_line_MHz": 0.558}}}, "structure": {"cell": {"a": 9.163, "b": 2.928, "c": 12.28}, "sites": [["Ba", "4c", 0.2363, 0.25, 0.179], ["Al", "4c", 0.0878, 0.25, 0.428], ["Al", "4c", 0.0834, 0.25, 0.9171], ["O", "4c", 0.0594, 0.25, 0.5747], ["O", "4c", 0.2992, 0.25, 0.8851], ["O", "4c", 0.3864, 0.25, 0.5233], ["O", "4c", 0.4507, 0.25, 0.3218]], "relaxed_in": "r²SCAN", "starting_structure": "a guess, made by putting other elements into a known structure and scaling its cell"}, "ground_state": {"method": "r²SCAN", "program": "dft", "energy_above_hull_meV_per_atom": 321, "magnetic_order": "none"}, "notes_on_the_results": {"notes": ["By Löwdin's projections, Al1's p orbital along the axis of Vzz holds 0.37 electrons, and the two across it 0.42 each on average; Al2's p orbital along the axis of Vzz holds 0.43 electrons, and the two across it 0.43 each on average. These counts move charge from anions to cations, so they compare only between sites with like neighbours, and to about 0.03 electron. In our tests an imbalance of under 0.2 electron followed the gradient poorly.", "Where the asymmetry is near 1, Vzz's sign and axis say little.", "The remaining notes are on the crystal's structure and ground state.", "The crystal's relaxation moved far from the starting structure.", "The crystal lies 321 meV per atom above another structure of this formula, a measured one (COD 2002225) in space group P6_3."]}, "run_times": {"this_property": ["r²SCAN single point with electric field gradients (28 atoms, 108 k-points): 8 s on 16 vCPUs (AMD EPYC).", "r²SCAN single point (28 atoms, 108 k-points): 12 s on 16 vCPUs (AMD EPYC).", "Together these used 5.3 vCPU-minutes."]}}